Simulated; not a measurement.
{"material": "amorphous SiO₂/largely crystalline HfO₂ with an oxide layer of 50% Gd and 50% Nb", "family": "dipole layers between amorphous silica and largely crystalline hafnia", "design": {"dopant": "Nb", "codopant": "Gd", "share": 50}, "added_cations_1e14_per_cm2": {"Gd": 3.63, "Nb": 3.63}, "method": "Learned potentials made this structure. NEP89 quenched the two films, and PET-MAD relaxed them, and then, with every mass set to 25 u, melted the middle of the stack at 5000 K, held it at 3200 K for 4.5 ps, cooled it to 1400 K in 9 ps and then to 100 K, and relaxed it. r²SCAN in VASP at 420 eV (PAW, Γ point, dipole correction) then relaxed it for up to 12 steps, towards 0.12 eV/Å. Atoms tagged 0 stayed where the potentials put them, and those tagged 2 moved as one body. A threshold shift is the vacuum step of a blank, which is the same stack with a layer of HfO₂, less this stack's. The learned potential is poor for open 4f shells, so it melted Y in place of Gd, and only the DFT relaxation tells the two apart. There Gd is trivalent, with its 4f electrons held in the core, so their levels are left out of the gap. Our DFT code has no PAW file of Eu, Gd or Yb with 4f in the core, so VASP calculated these cells. The undoped ones are our DFT code's.", "check_against_measurements": "This method missed its check: for six elements, differences between mean shifts were 0.32 V off, where 0.25 was allowed and predicting no change gives 0.44. That supports a large change's direction, and not its size. The other quantities are unchecked. Measured with Gd alone, in other stacks: about −0.35 V from a cap of unknown dose, though +0.11 V without the gate's silicon overlayer (Caraveo-Frescas et al., Applied Physics Letters, 2012). No measured shift was compared for Nb.", "limits": "There is no silicon channel, gate metal or fixed charge, and the layer was put at the interface by hand. The potentials have no explicit long-range electrostatics. PET-MAD's energies favour large dipoles more than r²SCAN's do, so it probably exaggerates differences between layers. The slab's free faces can set its gap. The melt's height is fixed by an assumed volume for each oxide, which the added thickness mostly repeats.", "note": "This is one small glass. Its step scatters from glass to glass by 0.6 to 1.2 V, depending on the layer, so only the mean of many is a prediction. A state's shares are of its weight inside VASP's PAW spheres, and another division would give other shares.", "zero_of_the_shifts": "The blank only adds HfO₂ to HfO₂, which should shift nothing, yet its vacuum step lies 0.26 ± 0.05 V from that of the stack with no layer, for an unknown cause. So the zero of these shifts is unsure by about that much, and those from the blank were mostly more negative than the measured ones. This layer's mean shift is negative from the blank and positive from the stack with no layer, so the calculation doesn't show which way it moves a threshold.", "threshold_shift_of_all_cells_V": {"mean": -0.213, "standard_error": 0.074, "cells": 127, "mean_from_the_stack_with_no_layer": 0.05}, "r2SCAN": {"vacuum_step_hafnia_less_silica_eV": 0.843, "slab_gap_eV": 2.461, "highest_filled_state_shares": {"O": 0.94, "Si": 0.0, "Hf": 0.06, "Gd": 0.0, "Nb": 0.0}, "lowest_empty_state_shares": {"O": 0.14, "Si": 0.0, "Hf": 0.02, "Gd": 0.02, "Nb": 0.82}, "threshold_shift_V": -2.432, "largest_force_left_eV_per_angstrom": 0.144, "dopants": {"Gd": {"effective_coordination_number": 4.9, "oxygen_bond_angstrom": 2.27, "share_of_its_oxygens_on_Si": 0.05, "share_of_its_oxygens_on_Hf": 0.8}, "Nb": {"effective_coordination_number": 4.63, "oxygen_bond_angstrom": 1.935, "share_of_its_oxygens_on_Si": 0.18, "share_of_its_oxygens_on_Hf": 0.47}}, "Si_O_Si_bridges": 46, "oxygens_on_one_Si": 4, "O_O_bonds": 0}, "structure_from_the_learned_potentials": {"cell_angstrom": [10.5, 10.5, 29.0], "elements": "O Si O O Si O O O O O O O Si Si O O Si Si O O Si O O O O O O Si Si O Si Si O Si Si Si O Si O O O Si Si O O O O O Si Si O O Si Si O O O O O O Si O O O O Si O O O O Si O O O O Hf O O Hf O O O O O O O Hf O O O O O O Hf O O O O Hf O O O Hf Hf O O Hf Hf O O O O O O O O Hf O Hf O Hf Hf O Hf O Hf O Hf O Hf Hf O Hf O O Hf O Hf Hf O O Hf O Hf O O O Gd O O O O Nb O O O Nb Gd O O O Nb O Gd O O Nb Gd", "tags": "111010100010011100000100100111111011000101011111000100100001010010110010122222112211112221212122112212111122211111121222122221212111212122211211111111111111111111111111", "positions_angstrom": [[4.653, 4.489, 10.091], [1.999, 7.982, 11.806], [8.032, 1.062, 9.442], [10.174, 3.996, 5.011], [5.784, 1.599, 11.529], [6.128, 1.006, 5.489], [5.473, 3.041, 12.132], [4.032, 7.667, 8.112], [0.287, 7.834, 7.327], [8.171, 8.088, 7.677], [5.015, 0.348, 12.282], [9.475, 1.37, 5.402], [5.433, 10.312, 6.383], [3.259, 4.316, 9.303], [9.824, 8.426, 9.652], [8.911, 9.953, 11.512], [9.619, 8.668, 8.077], [2.504, 10.096, 6.645], [2.319, 4.42, 5.39], [2.261, 8.677, 5.843], [0.765, 8.012, 5.782], [6.833, 7.107, 9.692], [1.303, 0.606, 6.272], [10.314, 9.224, 5.172], [8.388, 7.421, 11.722], [5.412, 8.695, 6.066], [7.575, 3.194, 5.313], [3.039, 5.729, 13.685], [4.608, 9.343, 11.719], [2.293, 3.088, 9.888], [6.828, 7.101, 11.303], [8.539, 0.928, 10.989], [10.25, 4.151, 9.595], [4.936, 7.294, 6.808], [5.08, 4.545, 11.666], [1.178, 4.236, 10.348], [6.409, 2.52, 7.615], [6.594, 1.3, 8.676], [6.242, 6.45, 7.255], [2.143, 5.436, 9.788], [8.523, 5.543, 8.235], [9.52, 8.493, 11.232], [10.264, 0.127, 6.056], [5.582, 1.575, 9.932], [0.856, 4.303, 11.92], [3.156, 9.0, 12.377], [6.256, 5.655, 11.752], [5.826, 8.255, 11.941], [9.132, 2.937, 5.72], [0.816, 5.0, 5.643], [6.099, 10.469, 7.866], [2.272, 7.989, 10.195], [6.217, 2.586, 5.99], [9.75, 4.507, 8.109], [2.123, 6.679, 12.734], [9.269, 3.171, 7.324], [0.504, 5.069, 7.241], [4.152, 6.164, 5.932], [0.719, 6.55, 5.079], [4.4, 9.417, 10.108], [3.755, 4.588, 6.162], [0.373, 2.33, 14.259], [2.544, 9.824, 8.237], [3.454, 4.271, 7.726], [0.444, 8.456, 12.022], [7.463, 6.754, 8.248], [3.817, 4.817, 12.61], [7.311, 1.31, 11.978], [3.888, 0.28, 6.242], [4.923, 3.544, 5.664], [3.297, 8.697, 9.143], [9.679, 10.195, 7.519], [10.365, 1.059, 16.691], [2.84, 2.493, 21.969], [0.115, 2.484, 22.164], [4.245, 7.734, 22.459], [2.873, 0.736, 23.92], [8.124, 0.736, 23.92], [3.296, 6.004, 16.544], [2.262, 4.962, 14.916], [0.108, 5.981, 22.168], [8.118, 4.235, 23.934], [6.52, 6.138, 19.351], [9.443, 4.191, 20.402], [2.298, 2.311, 17.717], [2.443, 7.716, 16.362], [9.492, 4.231, 22.459], [2.869, 4.233, 23.929], [0.434, 0.729, 23.978], [1.904, 5.113, 17.694], [2.832, 5.978, 21.972], [4.038, 6.07, 18.519], [8.082, 5.979, 21.974], [5.399, 7.695, 18.969], [8.091, 2.495, 21.973], [0.115, 9.479, 22.16], [4.32, 0.773, 20.263], [3.998, 7.95, 20.316], [1.582, 2.484, 23.551], [8.121, 7.732, 23.924], [1.46, 7.305, 19.9], [5.68, 7.739, 23.989], [2.449, 5.622, 19.769], [5.509, 4.471, 18.523], [8.999, 3.943, 15.843], [9.965, 2.983, 18.075], [4.245, 4.235, 22.459], [6.833, 2.487, 23.556], [5.361, 9.484, 22.167], [7.358, 6.544, 16.474], [9.437, 0.822, 20.351], [5.235, 0.115, 16.745], [9.172, 7.813, 20.277], [4.14, 4.25, 20.251], [6.524, 9.334, 19.318], [0.43, 7.732, 23.984], [3.185, 2.412, 19.711], [5.684, 0.735, 23.981], [9.496, 7.73, 22.456], [5.678, 4.235, 23.988], [8.782, 9.583, 19.55], [4.25, 0.737, 22.455], [2.869, 7.732, 23.926], [6.828, 5.984, 23.559], [5.366, 2.488, 22.166], [10.459, 2.562, 19.921], [5.358, 5.987, 22.173], [1.455, 0.482, 17.737], [2.839, 9.482, 21.971], [2.12, 9.125, 19.995], [3.614, 9.271, 16.197], [6.603, 5.635, 14.366], [1.581, 9.479, 23.551], [1.611, 1.062, 19.835], [8.091, 9.482, 21.972], [8.52, 2.05, 16.832], [0.427, 4.231, 23.985], [9.502, 0.731, 22.454], [6.831, 9.484, 23.553], [4.944, 2.534, 18.506], [7.556, 1.122, 18.3], [1.577, 5.979, 23.555], [6.712, 2.612, 15.596], [5.669, 0.617, 18.621], [8.61, 3.955, 13.149], [5.161, 4.845, 16.573], [1.593, 3.81, 20.027], [0.887, 3.633, 16.469], [5.066, 7.726, 16.897], [8.542, 9.086, 17.593], [9.776, 6.512, 17.48], [4.149, 6.539, 14.563], [8.979, 7.763, 16.419], [10.167, 8.462, 15.194], [8.436, 0.711, 15.209], [7.358, 4.064, 17.808], [6.012, 7.308, 15.16], [8.716, 5.874, 19.366], [4.916, 9.028, 14.638], [9.799, 1.847, 11.381], [0.393, 9.6, 18.872], [7.149, 4.434, 15.785], [2.071, 10.473, 15.799], [0.001, 0.061, 14.79], [7.383, 8.55, 14.902], [3.117, 9.687, 18.267], [10.087, 3.149, 12.782], [6.411, 0.213, 14.855]]}, "structure_after_r2SCAN": {"cell_angstrom": [10.5, 10.5, 29.0], "elements": "O Si O O Si O O O O O O O Si Si O O Si Si O O Si O O O O O O Si Si O Si Si O Si Si Si O Si O O O Si Si O O O O O Si Si O O Si Si O O O O O O Si O O O O Si O O O O Si O O O O Hf O O Hf O O O O O O O Hf O O O O O O Hf O O O O Hf O O O Hf Hf O O Hf Hf O O O O O O O O Hf O Hf O Hf Hf O Hf O Hf O Hf O Hf Hf O Hf O O Hf O Hf Hf O O Hf O Hf O O O Gd O O O O Nb O O O Nb Gd O O O Nb O Gd O O Nb Gd", "tags": "111010100010011100000100100111111011000101011111000100100001010010110010122222112211112221212122112212111122211111121222122221212111212122211211111111111111111111111111", "positions_angstrom": [[4.64, 4.568, 10.081], [1.931, 8.131, 11.771], [8.037, 1.14, 9.431], [10.174, 3.996, 5.011], [5.738, 1.677, 11.481], [6.128, 1.006, 5.489], [5.296, 3.071, 12.118], [4.032, 7.667, 8.112], [0.287, 7.834, 7.327], [8.171, 8.088, 7.677], [5.058, 0.382, 12.222], [9.475, 1.37, 5.402], [5.433, 10.312, 6.383], [3.258, 4.358, 9.297], [9.79, 8.451, 9.654], [8.69, 9.969, 11.442], [9.619, 8.668, 8.077], [2.504, 10.096, 6.645], [2.319, 4.42, 5.39], [2.261, 8.677, 5.843], [0.765, 8.012, 5.782], [6.846, 7.115, 9.698], [1.303, 0.606, 6.272], [10.314, 9.224, 5.172], [8.381, 7.438, 11.738], [5.412, 8.695, 6.066], [7.575, 3.194, 5.313], [2.99, 5.946, 13.634], [4.606, 9.372, 11.724], [2.311, 3.133, 9.912], [6.825, 7.102, 11.32], [8.51, 1.002, 10.998], [10.253, 4.133, 9.587], [4.936, 7.294, 6.808], [5.032, 4.614, 11.67], [1.184, 4.283, 10.335], [6.409, 2.52, 7.615], [6.594, 1.3, 8.676], [6.242, 6.45, 7.255], [2.12, 5.481, 9.717], [8.523, 5.543, 8.235], [9.448, 8.566, 11.229], [10.264, 0.127, 6.056], [5.547, 1.606, 9.888], [0.869, 4.408, 11.891], [3.11, 9.126, 12.322], [6.276, 5.64, 11.725], [5.787, 8.238, 11.956], [9.132, 2.937, 5.72], [0.816, 5.0, 5.643], [6.099, 10.469, 7.866], [2.237, 8.043, 10.169], [6.217, 2.586, 5.99], [9.75, 4.507, 8.109], [2.014, 6.806, 12.656], [9.269, 3.171, 7.324], [0.504, 5.069, 7.241], [4.152, 6.164, 5.932], [0.719, 6.55, 5.079], [4.428, 9.401, 10.1], [3.755, 4.588, 6.162], [0.307, 2.706, 14.318], [2.544, 9.824, 8.237], [3.454, 4.271, 7.726], [0.393, 8.663, 11.972], [7.463, 6.754, 8.248], [3.794, 5.006, 12.592], [7.285, 1.531, 11.916], [3.888, 0.28, 6.242], [4.923, 3.544, 5.664], [3.306, 8.707, 9.145], [9.679, 10.195, 7.519], [10.167, 1.203, 16.612], [2.673, 2.864, 21.85], [-0.052, 2.856, 22.045], [4.077, 8.105, 22.34], [2.706, 1.107, 23.801], [7.957, 1.108, 23.801], [3.194, 6.391, 16.473], [2.217, 5.234, 14.876], [-0.059, 6.352, 22.049], [7.951, 4.606, 23.816], [6.321, 6.557, 19.305], [9.317, 4.542, 20.284], [2.173, 2.647, 17.613], [2.321, 8.073, 16.173], [9.324, 4.603, 22.34], [2.701, 4.604, 23.811], [0.267, 1.101, 23.86], [1.802, 5.524, 17.613], [2.665, 6.35, 21.853], [3.892, 6.478, 18.443], [7.915, 6.35, 21.855], [5.242, 8.104, 18.884], [7.924, 2.866, 21.855], [-0.052, 9.85, 22.041], [4.173, 1.141, 20.134], [3.844, 8.344, 20.215], [1.415, 2.855, 23.432], [7.954, 8.103, 23.806], [1.313, 7.667, 19.806], [5.513, 8.11, 23.87], [2.302, 5.994, 19.685], [5.344, 4.881, 18.477], [8.871, 4.253, 15.782], [9.852, 3.204, 17.968], [4.077, 4.607, 22.34], [6.666, 2.858, 23.437], [5.194, 9.855, 22.048], [7.195, 6.937, 16.461], [9.274, 1.198, 20.241], [5.075, 0.476, 16.69], [9.025, 8.2, 20.182], [3.979, 4.632, 20.149], [6.388, 9.727, 19.182], [0.263, 8.104, 23.865], [3.043, 2.784, 19.603], [5.517, 1.107, 23.863], [9.329, 8.101, 22.337], [5.51, 4.606, 23.869], [8.654, 9.955, 19.457], [4.083, 1.108, 22.336], [2.702, 8.103, 23.808], [6.661, 6.356, 23.44], [5.198, 2.859, 22.047], [10.324, 2.915, 19.846], [5.191, 6.358, 22.054], [1.295, 0.834, 17.666], [2.672, 9.854, 21.852], [1.959, 9.48, 19.912], [3.46, 9.647, 16.128], [6.555, 6.0, 14.306], [1.414, 9.851, 23.432], [1.468, 1.44, 19.725], [7.924, 9.854, 21.853], [8.458, 2.335, 16.682], [0.26, 4.602, 23.866], [9.334, 1.103, 22.335], [6.664, 9.855, 23.434], [4.824, 2.936, 18.431], [7.428, 1.494, 18.132], [1.41, 6.35, 23.436], [6.573, 2.939, 15.593], [5.559, 1.031, 18.528], [8.53, 4.182, 12.989], [5.011, 5.2, 16.52], [1.456, 4.174, 19.886], [0.767, 4.036, 16.419], [4.905, 8.101, 16.812], [8.465, 9.426, 17.502], [9.688, 6.784, 17.364], [4.061, 6.848, 14.452], [8.881, 8.071, 16.328], [10.039, 8.724, 15.012], [8.341, 1.109, 14.974], [7.22, 4.537, 17.807], [5.89, 7.702, 15.076], [8.528, 6.246, 19.295], [4.749, 9.386, 14.549], [9.822, 1.798, 11.481], [0.248, 9.964, 18.821], [7.01, 4.789, 15.788], [1.947, 10.846, 15.706], [-0.083, 0.322, 14.66], [7.265, 8.948, 14.794], [2.91, 10.018, 18.152], [10.021, 3.31, 12.747], [6.262, 0.622, 14.787]]}, "run_times": ["melt and quench of 2 cells with the learned potential PET-MAD, 64 runs (168 atoms): 2,176 to 6,065 s each on 4 vCPUs (AMD EPYC, Intel Xeon).", "r²SCAN relaxation in VASP, 128 runs (168 atoms): 936 to 8,833 s each on 16 vCPUs (AMD EPYC, Intel Xeon).", "HSE06 single point in VASP, 4 runs (168 atoms): 1,689 to 2,091 s each on 16 vCPUs (AMD EPYC)."]}